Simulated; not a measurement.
{"formula": "Ti3Hg", "space_group": "Pm-3m", "property": "surface energy and work function", "of": {"face": "(1 1 0)", "termination": "half a plane of TiHg, with 2 Ti at 1.47 Å beneath it as cut"}, "method": {"name": "r²SCAN on a slab", "program": "dft", "known_error": "In our r²SCAN tests on four faces of Fe and Ni, work functions were 0.25 to 1.0 eV too low, and Fe's mean surface energy matched measurement; other magnets' are untested."}, "notes": ["The slab was started in the crystal's magnetic order, and no other was tried at the face.", "The surface stress is rough: in our test on one face of a metal, it went from 0.8 to 1.9 N/m with the mesh and the thickness.", "The moments are sizes, for each element's outermost atoms, however deep those lie. Each is within a sphere whose radius is about 0.4 of its atom's shortest bond, so a change in that bond at the face changes the value by that alone.", "The cut leaves half of one plane on each side, and a face that ends in a whole plane can have very different values.", "The cut breaks 24.5 Ti–Hg (2.94 Å) and 24.5 Ti–Ti (2.94 Å) bonds per nm², for the two new faces together.", "The slab is bare and stoichiometric. A learned potential (PET-OMat) chose its cut and starting positions, from which r²SCAN relaxed it. A reconstruction may have been missed, and no other thickness was tried.", "The values leave out spin–orbit coupling.", "The remaining notes are on the crystal's structure and ground state.", "A real form can lie above another if it is made at high pressure or temperature. DFT can also misrank two forms, as r²SCAN puts rutile above anatase, and hcp Co above bcc.", "r²SCAN can give a metal moments that are too large, or that the real one lacks, and can choose the wrong order."], "caution": "The crystal's structure or ground state is in some doubt; see the notes after the results.", "structure": {"cell": {"a": 4.16}, "sites": [["Ti", "3c", 0, 0.5, 0.5], ["Hg", "1a", 0, 0, 0]], "relaxed_in": "r²SCAN", "starting_structure": "a calculated one from the Materials Project", "slab": {"atoms": 32, "thickness_A": 11.8, "surface_cell": {"a": 5.88, "b": 8.32, "gamma": 90.0}}}, "values": {"surface_energy_J_per_m2": 2.07, "work_function_eV": 3.91, "tensile_surface_stress_averaged_over_directions_N_per_m": 0.6, "outer_atoms_move_out_from_slab_middle_A": {"Ti": -0.26, "Hg": -0.13}, "moment_within_spheres_of_topmost_atoms_μB": {"Ti": 0.87}, "their_moment_within_spheres_in_the_crystal_μB": {"Ti": 1.13}}, "ground_state": {"method": "r²SCAN", "program": "dft", "energy_above_hull_meV_per_atom": 35, "magnetic_order": "ferromagnetic"}, "notes_on_the_results": {"notes": ["Another cut of this face gives 1.99 J/m², as the mean of its two sides.", "The remaining notes are on the crystal's structure and ground state.", "The crystal lies 35 meV per atom above another structure of this formula, a measured one (COD 1523041) in space group Pm-3n."]}, "run_times": {"this_property": ["The learned potential PET-OMat, first guess at the structure, which DFT may not use (4 atoms): 8 s on 4 vCPUs (Intel Xeon).", "The learned potential PET-OMat, screening and relaxations of candidate slabs, 3 runs (at most 96 atoms): from 24 s (1 face) to 98 s (8 faces) on 16 vCPUs (AMD EPYC), summing to 2.7 min.", "r²SCAN relaxation in a fixed cell, 4 runs (spin-polarised, cell with vacuum): from 17 s (20 atoms, 49 k-points, 4 steps) to 68 s (32 atoms, 35 k-points, 7 steps) on 16 vCPUs (AMD EPYC), summing to 2.5 min.", "r²SCAN single point, 5 runs (spin-polarised): from 25 s (12 atoms, 169 k-points, cell with vacuum) to 2.2 min (32 atoms, 70 k-points, cell with vacuum) on 16 vCPUs, summing to 4.7 min.", "r²SCAN single point, 3 runs (4 atoms, spin-polarised): from 23 s (2,704 k-points) to 1.7 min (2,990 k-points) on 4 vCPUs (Intel Xeon), summing to 3.2 min.", "Together these used 2.9 vCPU-hours.", "These runs were for 4 cuts of its faces together."]}}